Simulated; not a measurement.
{"formula": "Mn3SnO6", "space_group": "Pc", "property": "magnetic ground state among collinear orders", "method": {"name": "r²SCAN+U (U = 1.7 eV on Mn)", "program": "dft", "known_error": "On oxides and halides with a U in our tests, it told rightly whether a magnet has a net moment or is an antiferromagnet in 158 of 184, missed measured ordered moments by 0.3 μB on average, and gave an order to 10 of 11 that really have none. Its competing phases and elements may have used any of our builds. Put on one zero, their energies agreed within 0.13 meV per atom in nine of ten, but about one magnetic run in fifty ended in another state."}, "notes": ["The moments are spins alone, and a site's is that within a sphere whose radius is about 0.4 of its atom's shortest bond.", "A label such as Mn2 counts that element's sites, in the structure's order.", "The values with spin–orbit coupling rest on a further run, with no atom moved and the spins started along c. All the others leave it out.", "In our tests on oxides, the gap in r²SCAN with a U missed measured ones by 0.5 eV on average, and was about as often too wide as too narrow.", "With a U, an order of the d orbitals can distort a crystal far more than it really does."], "caution": "Some of these results are doubtful; see the notes after them.", "structure": {"cell": {"a": 5.076, "b": 5.232, "c": 9.574, "beta": 120.86}, "sites": [["Mn", "2a", 0, 0.1839, 0], ["Mn", "2a", 0.209, 0.2457, 0.718], ["Mn", "2a", 0.4184, 0.3036, 0.4525], ["Sn", "2a", 0.7062, 0.2587, 0.2128], ["O", "2a", 0.0905, 0.0678, 0.2612], ["O", "2a", 0.3059, 0.4593, 0.1356], ["O", "2a", 0.3813, 0.0362, 0.607], ["O", "2a", 0.6389, 0.3395, 0.9802], ["O", "2a", 0.7831, 0.1407, 0.435], ["O", "2a", 0.9907, 0.4249, 0.8025]], "relaxed_in": "r²SCAN+U (U = 1.7 eV on Mn)", "starting_structure": "a calculated one from the Alexandria database"}, "values": {"magnetic_order": "antiferromagnetic", "kind_of_order_is_decided_in_this_method": true, "net_moment_μB_per_formula_unit": 0.0, "site_moments_μB": {"Mn2": [3.28, -3.28], "Mn3": [4.14, -4.14], "Mn1": [3.45, -3.45], "O3": [0.04, -0.04], "O6": [0.06, -0.06], "O4": [0.05, -0.05]}, "with_spin_orbit": {"sizes_of_spin_moments_μB": {"Mn": {"from": 3.28, "to": 4.14}}}, "without_it_on_the_same_k_points": {"sizes_of_spin_moments_μB": {"Mn": {"from": 3.28, "to": 4.14}}}, "list_of_orders_from_another_structure_or_filling": [{"order": "spins opposed in all of the Mn–Mn pairs at 2.97 Å, none at 3.26 Å, all at 3.52 Å, none at 3.82 Å and none at 3.84 Å", "energy_meV_per_magnetic_atom": -5.0}, {"order": "spins opposed in half of the Mn–Mn pairs at 2.97 Å, half at 3.26 Å, 2/3 at 3.52 Å, none at 3.82 Å and all at 3.84 Å", "energy_meV_per_magnetic_atom": -3.1}, {"order": "the ground state's order (spins opposed in half of the Mn–Mn pairs at 2.97 Å, half at 3.26 Å, 1/3 at 3.52 Å, none at 3.82 Å and all at 3.84 Å)", "energy_meV_per_magnetic_atom": -1.7}, {"order": "spins opposed in 1/4 of the Mn–Mn pairs at 2.97 Å, 1/4 at 3.26 Å, 1/6 at 3.52 Å, none at 3.82 Å and half at 3.84 Å", "energy_meV_per_magnetic_atom": -1.5}, {"order": "parallel spins", "energy_meV_per_magnetic_atom": 0}, {"order": "spins opposed in none of the Mn–Mn pairs at 2.97 Å, all at 3.26 Å, 2/3 at 3.52 Å, all at 3.82 Å and none at 3.84 Å", "energy_meV_per_magnetic_atom": 92}]}, "ground_state": {"method": "r²SCAN+U", "program": "dft", "energy_above_hull_meV_per_atom": 87}, "notes_on_the_results": {"notes": ["By their coarse meshes of k-points, the list's energies can be several meV off.", "The runs in the list of orders had another structure, spin state or filling of the orbitals than the ground state, so their energies don't measure the coupling of its spins.", "The crystal's relaxation began in space group P2_1/c with 20 atoms in the primitive cell, and didn't keep that symmetry.", "Spins are parallel out to 2.87 Å, and opposed in all of the Mn2–Mn3 pairs at 3.05 Å and in none at 3.23 Å. The spins form (001) layers 2.1 Å apart, two up and two down. The pairs that O bridges at over 140° are Mn–O–Mn at 3.84 Å (143°), all parallel.", "This is the lowest state found from 22 collinear starts. The list's distances and energies, per Mn, are from rougher runs with fewer k-points, on the structure to which parallel spins first relaxed. With the two compared states relaxed and with the full k-points, this state lies 17.7 meV per Mn below parallel spins. The order that is lowest in the list was relaxed too, and ended clearly higher. The list leaves out further states, from −1.2 up. In the list, the states at −5.0, −1.7, −1.5, 0 and +92 are metals.", "This order ends lower than in the list, after a relaxation that shifts atoms by up to 0.18 Å.", "Parallel spins gain 25 meV per Mn by a distortion that changes the crystal's symmetry, to which an opposed order led, and the comparison allows for that.", "The electrons with a U may settle in several states, and this is the lowest that a search found in this cell. The orbitals with a U have less symmetry than the starting structure, and the atoms were free to follow."]}}